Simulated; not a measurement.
{"formula": "CaRu2Ga2B", "space_group": "P4/mmm", "property": "Bader charges", "method": {"name": "r²SCAN, with Bader's analysis of the density", "program": "our DFT code", "known_error": "In our tests on over 100 crystals, our DFT code's and VASP's mean charges of an element differed by 0.01 e in the median, and by about 0.3 e at most, in perchlorates, where our DFT code's match a calculation with all the electrons."}, "notes": ["A Bader charge is not an oxidation state: in a salt it's usually smaller, and in an alloy it also counts how the atoms share the space.", "Our own script averages the atoms' charges, and gives any maximum of the density on a bond between two like atoms of a non-metal or metalloid to those atoms.", "Electrons between the atoms, as in an electride, count as an atom's unless the density has a maximum there."], "structure": {"cell": {"a": 4.169, "c": 5.482}, "sites": [["Ca", "1a", 0, 0, 0], ["Ru", "2e", 0, 0.5, 0.5], ["Ga", "2h", 0.5, 0.5, 0.2327], ["B", "1b", 0, 0, 0.5]], "relaxed_in": "r²SCAN", "starting_structure": "a calculated one, made by putting other elements into a structure from the Materials Project or the Crystallography Open Database and relaxing it with the learned potential PET-OMat"}, "values": {"mean_charges_e": {"Ca": 1.42, "Ru": -0.52, "Ga": -0.02, "B": -0.35}, "mean_basin_volumes_Å3": {"Ca": 13.5, "Ru": 18.4, "Ga": 17.8, "B": 9.5}}, "ground_state": {"method": "r²SCAN", "program": "our DFT code", "energy_above_hull_meV_per_atom": 0, "magnetic_order": "none"}, "run_times": {"this_property": ["Our DFT code, r²SCAN single point with Bader charges (6 atoms, 864 k-points): 21 s on 4 vCPUs (AMD EPYC)."]}}